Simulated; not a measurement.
{"property": "migration barrier of a dopant or an impurity", "host": "Mo", "host_structure": "bcc", "guest": "Ta", "defect": "Ta on a site of Mo, paired with a vacancy of Mo", "definition": "The highest point of the lowest path that was found on which the guest can travel without end in at least one direction, counted from the defect's lowest form (a form is a relaxed local minimum). As for diffusion in equilibrium, the path needn't pass through that form, though a guest that starts there has to get out of it first. Only paths on which the vacancy stays within 4.5 Å of the guest's site count, so the path has any way that the vacancy needs round the guest as well as their exchange. It leaves out the energy to form the vacancy.", "method": "Plane-wave PAW DFT in our DFT code, on the host's r²SCAN lattice, with the supercell fixed and all atoms free. Forms were relaxed from many starts and joined by climbing-image elastic bands, in r²SCAN at 420 eV, in 128 sites with 2×2×2 k-points. In all it took 11 relaxations and 12 bands in r²SCAN. r²SCAN's barrier is from single points on the deciding structures, at 520 eV with 4×4×4 k-points. It has no spin polarisation. There is no zero-point, thermal, spin–orbit or added dispersion term.", "known_errors": "r²SCAN missed 10 measured activation energies of solutes in Cu and Al by 0.23 eV on average (at worst 0.56 too low). No other host was checked. The search can miss a lower form or path. A second one, with other random starts and twice the effort, moved 3 of 97 barriers by over 0.1 eV. VASP, on the same structures, came within 0.02 eV of 18 r²SCAN barriers of closed-shell defects in hosts with a gap, on average, and 0.11 at worst.", "migration_barrier_eV": {"r2SCAN": 1.5}, "r2SCAN_barrier_is_for_travel": "in all three dimensions", "highest_hop_in_which_the_guest_moves": {"top_over_the_lowest_form_eV": {"r2SCAN": 1.46}, "top_over_its_own_lower_end_in_r2SCAN_as_relaxed_eV": 1.34}, "diffusion_by_thermal_vacancies": {"about": "The activation energy is the formation energy, less the binding (positive if they attract), plus the migration barrier, all in r²SCAN.", "r2SCAN_vacancy_formation_eV": 3.07, "r2SCAN_binding_of_the_lowest_pair_eV": -0.01, "r2SCAN_activation_energy_eV": 4.58}, "directions": {"about": "These are r²SCAN's as relaxed, and those by extent count from form A. Directions and planes are in the conventional cell, and stand for their equivalents, which together may span more dimensions than one path does. All but the lowest had a lighter search, and so are upper bounds.", "r2SCAN_barriers_by_extent_of_travel_eV": {"in all three dimensions": 1.44}}, "path": {"about": "Structures and energies here are r²SCAN's as relaxed, before the final single points, and energies count from form A. A letter stands for all of a form's copies by symmetry, and a hop may be taken either way. Up to five of the lowest forms are listed, with those on the path. Other atoms than those named may lie well off their sites.", "forms": {"A": {"r2SCAN_energy_eV": 0.0, "is": "Ta on a site of Mo, with a site of Mo empty 4.5 Å from its own. Nearest to the guest are 8 Mo at 2.75 to 2.76 Å and 6 Mo at 3.15 to 3.16 Å."}, "B": {"r2SCAN_energy_eV": 0.07, "is": "Ta on a site of Mo, with a site of Mo empty 2.7 Å from its own. Nearest to the guest are 7 Mo at 2.72 to 2.82 Å and 6 Mo at 3.11 to 3.19 Å."}, "C": {"r2SCAN_energy_eV": 0.14, "is": "Ta on a site of Mo, with a site of Mo empty 3.1 Å from its own. Nearest to the guest are 8 Mo at 2.74 to 2.77 Å and 5 Mo at 3.15 to 3.19 Å."}}, "hops": [{"hop": 1, "between": ["B", "A"], "largest_moves": "Mo by 2.7 Å", "r2SCAN_energies_along_it_eV": [0.07, 0.59, 1.2, 1.39, 1.44, 1.25, 0.46, 0.0], "is_the_highest": true}, {"hop": 2, "between": ["B", "B"], "largest_moves": "Ta by 2.6 Å", "r2SCAN_energies_along_it_eV": [0.07, 0.49, 1.19, 1.4, 1.23, 0.51, 0.07]}], "a_sequence_of_hops_that_repeats": [1, 2, 1], "at_the_highest_saddle": "Nearest to the guest are 7 Mo at 2.72 to 2.79 Å and 7 Mo at 3.13 to 3.21 Å."}, "r2SCAN_as_relaxed_by_sites_in_the_supercell_eV": {"128": 1.44}, "structures": {"about": "The cells are the host's r²SCAN ones. The atoms are those within 4.5 Å of the guest, in Å from it, as r²SCAN relaxed them. The saddle needn't lie beside the lowest form.", "space_group": "Im-3m (229)", "conventional_cell_ang": [[3.151, 0.0, 0.0], [0.0, 3.151, 0.0], [0.0, 0.0, 3.151]], "supercell_ang": [[0.0, 12.605, 0.0], [12.605, 0.0, 0.0], [0.0, 0.0, -12.605]], "lowest_form": ["Ta 0.00 0.00 0.00", "Mo 1.60 1.59 -1.58", "Mo -1.60 1.58 -1.59", "Mo 1.58 -1.60 -1.58", "Mo -1.60 1.58 1.59", "Mo 1.60 1.59 1.58", "Mo 1.58 -1.60 1.59", "Mo -1.59 -1.59 -1.59", "Mo -1.59 -1.59 1.59", "Mo 0.00 0.00 3.15", "Mo 0.00 0.00 -3.15", "Mo 0.03 3.15 0.00", "Mo 3.15 0.03 0.00", "Mo -3.16 -0.01 0.00", "Mo -0.01 -3.16 0.00", "Mo 3.15 0.00 -3.15", "Mo 0.00 3.15 -3.15", "Mo 0.00 3.15 3.15", "Mo 3.15 0.00 3.15", "Mo -3.16 3.15 0.00", "Mo 3.15 -3.16 0.00", "Mo -3.16 -0.01 -3.15", "Mo -3.16 -0.01 3.15", "Mo -0.01 -3.16 3.16", "Mo -0.01 -3.16 -3.15", "Mo -3.16 -3.16 0.00"], "highest_saddle": ["Ta 0.00 0.00 0.00", "Mo -1.62 1.55 -1.55", "Mo 1.57 1.57 1.60", "Mo 1.57 -1.60 -1.57", "Mo 1.56 -1.61 1.61", "Mo -1.61 1.55 1.63", "Mo -1.61 -1.63 -1.55", "Mo -1.60 -1.62 1.62", "Mo 3.13 -0.02 0.02", "Mo -0.04 3.15 0.10", "Mo -0.04 -0.10 -3.15", "Mo -3.17 -0.04 0.04", "Mo -0.01 -0.03 3.18", "Mo -0.01 -3.18 0.03", "Mo 0.92 2.18 -2.18", "Mo 3.12 3.11 0.01", "Mo 3.12 -0.01 -3.11", "Mo -3.17 3.12 0.04", "Mo -3.17 -0.04 -3.12", "Mo 3.14 -0.03 3.19", "Mo 3.14 -3.19 0.03", "Mo -0.02 3.12 3.22", "Mo -0.02 -3.22 -3.12", "Mo -3.17 -0.04 3.20", "Mo -3.17 -3.20 0.04"]}, "warnings_in_any_run_including_those_set_aside": {"cutoff_below_recommended": "The cutoff of 420 eV is below the recommended 500 eV."}, "run_times": ["a stretch of the search, which is many r²SCAN relaxations and elastic bands, in our DFT code, 2 runs (127 atoms): 2,618 to 6,695 s each on 32 vCPUs (AMD EPYC).", "r²SCAN single point, at the higher cutoff and on the finer mesh, in our DFT code, 6 runs (127 atoms): 261 to 1,031 s each on 16 vCPUs (AMD EPYC).", "r²SCAN single point, at the higher cutoff and on the finer mesh, in our DFT code, 4 runs (127 atoms): 519 to 611 s each on 32 vCPUs (AMD EPYC).", "r²SCAN relaxation and single point of a cell without the pair, in our DFT code, 3 runs (127 to 128 atoms): 394 to 460 s each on 16 vCPUs (AMD EPYC).", "r²SCAN relaxation and single point of a cell without the pair, in our DFT code, 3 runs (127 to 128 atoms): 527 to 641 s each on 32 vCPUs (AMD EPYC)."]}